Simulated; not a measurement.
{"conductor": "CuAl2 (θ phase)", "grain_boundary": "asymmetric 31° boundary (-5 -3 4)/(-3 2 1)", "guest": "C", "series": ["One C atom in each repeat of the asymmetric 31° boundary (-5 -3 4)/(-3 2 1) of CuAl2 (θ phase)"], "method_of_the_energies": "Plane-wave PAW DFT in our DFT code, at 0 K, without vibrations or spin–orbit coupling. The periodic cell has 236 atoms, and two boundaries about 15 Å apart, which an inversion makes alike. r²SCAN relaxed its atoms (to 0.015 eV/Å, on a coarser mesh, and without the program's test for saddles) and its third vector. The energies are single points on a mesh of 18 k-points in the whole zone, in a single layer along the normal, with a Gaussian smearing of 0.15 eV extrapolated to none, and with the search for lower electronic states on. Those in PBEsol and RPBE are on r²SCAN's structures, scaled evenly to each method's own bulk volume. The plane waves fade out smoothly around 540 eV in r²SCAN, 510 eV in PBEsol and 510 eV in RPBE. The segregation energy is the cost of moving the guest to the boundary from the perfect crystal, so a negative one favours the boundary. In the perfect crystal the guest is taken as an added atom, and has the lowest of 3 forms that r²SCAN relaxed, in holes that a learned potential proposed. That cell is fixed, and has 144 sites and 66 k-points. Any of the host's formula units that are gained or lost count at the bulk's energy. The clean boundary has the same cutoffs and k-points.", "method_of_the_resistance": "Landauer transmission at zero bias between two semi-infinite perfect crystals, from plane-wave PAW DFT in our DFT code, in r²SCAN, PBEsol and LAK (the meta-GGA of Lebeda, Aschebrock and Kümmel), all on one structure. The junction's potential comes from a slab of 346 atoms, with about 15 Å or more of each crystal, k-points that span 38 Å or more, a Gaussian smearing of 0.1 eV and no search for lower electronic states. Each crystal's potential comes from a bulk run of its own. The plane waves fade out smoothly around 540 eV in r²SCAN, 510 eV in PBEsol and 570 eV in LAK. The conductance per area, G, is averaged over the electrons' energies at 300 K, with the atoms at rest, and is summed over 42 inequivalent k-points in r²SCAN, on a fixed mesh of 10×8. With G₁ and G₂ the perfect crystals' ballistic conductances, the specific resistance is 1/G − (1/G₁ + 1/G₂)/2, a formula that takes the arriving electrons' directions to be randomised. 1 fΩ m² is 10⁻¹⁵ Ω m². The junction is one boundary of the periodic cell, cut midway to the next on each side, and not relaxed again. The program's second, refined self-consistent run was left out.", "structure_found_by": "The clean boundary is the lowest that r²SCAN relaxed after a search on learned potentials. The learned potential PET-MAD relaxed one C atom in each of 199 of the boundary's holes, which gave 95 unlike sites that lie within 4 Å of its plane and beside a disturbed atom. This series takes that potential's three lowest, and others spread evenly over its ranks. This one was number 2 from the lowest, and r²SCAN relaxed it, with no annealing. The guests repeat with the cell.", "tests": "For three lone O and C atoms at such boundaries in Ru and Cu, finer meshes at the boundary changed the segregation energy by at most 0.025 eV (2.5%). A finer sum over k-points, with 15 Å of each crystal in place of 11, changed the added resistance by at most 3% of itself. Thicker grains weren't tested with a guest. Without one, grains about 1.7 times as thick changed the resistance by 7% in MoSi2, by 4% in Cu and by under 2% in seven other conductors. On 15 ordered grain boundaries in 11 conductors, 25 Å of each crystal in the slab changed the resistance by at most 0.5%. As a second code, SIESTA with TBtrans repeated 21 of our smaller general boundaries and faults in PBEsol, on the same structures and by the same formula. Of those, 9 had guests, and all were drawn at random. Our DFT code's whole resistance differed from SIESTA's by a median 0.9%, and by at most 19%.", "lab_check": "We found no usable measurement of what a known amount of an impurity adds to a boundary's resistance. On elemental metals' clean boundaries this method missed its lab check, as in earlier studies, since real polycrystals resisted up to several times as much. These energies haven't been compared with measurements.", "geometry": {"chosen": "At random, from the boundaries with unlike planes on the two sides that fit a small periodic cell, are turned by over 15° and lie over 10° from a symmetric one. It stands for a general boundary, but isn't a draw from a real film's.", "lower grain": {"plane": "(-5 -3 4)", "along_x": "[1 -3 -1]"}, "upper grain": {"plane": "(-3 2 1)", "along_x": "[-1 -1 -1]"}, "disorientation_deg": 31, "that_smallest_equivalent_rotation's_axis_from_the_boundary's_normal_deg": 90, "largest_strain_of_either_grain_in_the_plane_percent": 0.4, "r²SCAN_lattice_constants_A": [6.001, 6.001, 4.8]}, "guests_per_nm2": 0.91, "segregation_energy_eV": {"r²SCAN": -0.54, "PBEsol": -0.52, "RPBE": -0.41}, "resistance": {"r²SCAN": {"specific_resistance_fOhm_m2": 1.06, "conductance_per_fOhm_m2": 0.4722, "perfect_crystal's_ballistic_conductance_per_fOhm_m2": {"lower grain": 0.962, "upper grain": 0.933}, "percent_of_channels_reflected": {"lower grain": 50.9, "upper grain": 49.4}, "percent_that_must_reflect_for_want_of_a_channel_at_the_same_wavevector_of_this_cell": {"lower grain": 7.0, "upper grain": 4.0}, "change_in_the_resistance_on_every_other_k_point_percent": 1.2}, "PBEsol": {"specific_resistance_fOhm_m2": 0.981, "conductance_per_fOhm_m2": 0.4994, "perfect_crystal's_ballistic_conductance_per_fOhm_m2": {"lower grain": 0.995, "upper grain": 0.964}, "percent_of_channels_reflected": {"lower grain": 49.8, "upper grain": 48.2}, "percent_that_must_reflect_for_want_of_a_channel_at_the_same_wavevector_of_this_cell": {"lower grain": 6.0, "upper grain": 3.0}, "change_in_the_resistance_on_every_other_k_point_percent": 1.8}, "LAK": {"specific_resistance_fOhm_m2": 1.1, "conductance_per_fOhm_m2": 0.4588, "perfect_crystal's_ballistic_conductance_per_fOhm_m2": {"lower grain": 0.944, "upper grain": 0.915}, "percent_of_channels_reflected": {"lower grain": 51.4, "upper grain": 49.9}, "percent_that_must_reflect_for_want_of_a_channel_at_the_same_wavevector_of_this_cell": {"lower grain": 7.0, "upper grain": 4.0}, "change_in_the_resistance_on_every_other_k_point_percent": 1.5}}, "its_range_across_methods_as_percent_of_their_mean": 11.6, "resistivity_that_one_such_boundary_across_a_line_every_10_nm_would_add_uOhm_cm": {"r²SCAN": 10.6, "PBEsol": 9.81, "LAK": 11.0}, "the_clean_boundary": {"r²SCAN_energy_J_m2": 0.49, "specific_resistance_fOhm_m2": {"r²SCAN": 0.999, "PBEsol": 0.932, "LAK": 1.03}}, "added_resistance": {"fOhm_m2": {"r²SCAN": 0.063, "PBEsol": 0.05, "LAK": 0.069}, "as_percent_of_the_clean": {"r²SCAN": 6.3, "PBEsol": 5.3, "LAK": 6.7}, "agreement": "Every method has the resistance rise.", "fOhm_m2_on_every_other_k_point": {"r²SCAN": 0.069, "PBEsol": 0.051, "LAK": 0.081}}, "the_boundary": {"about": "In r²SCAN, against the perfect crystal with as many atoms. An atom is disturbed if its dozen or so nearest neighbours lie, as a root mean square, over 0.24 Å from their places on either side, where one of the wrong element counts as missing. Those counts, the distances and the holes are of the host's atoms alone. A guest's neighbours reach to 1.25 times its shortest bond to another element, allowing for the atoms' sizes.", "guests": [{"height_over_the_boundary's_plane_A": 1.3, "neighbours_A": [["Al", 2.0], ["Al", 2.03], ["Al", 2.04], ["Al", 2.06], ["Al", 2.09]], "Voronoi_volume_A3": 10.1}], "the_guest_in_the_bulk": {"sort": "an added atom", "neighbours_A": [["Al", 1.96], ["Al", 1.96], ["Al", 1.96], ["Al", 1.96]], "Voronoi_volume_A3": 10.9}, "farthest_that_a_host_atom_moved_A": 0.27, "with_the_guests": {"repeat's_area_A2": 110.3, "excess_volume_A3_per_A2": 0.15, "disturbed_atoms_per_nm2": 42.6, "thickness_of_their_layer_A": 7.6, "change_in_pairs_within_2.96_A_per_nm2": {"Al–Al": 17.2, "Al–Cu": -3.6, "Cu–Cu": -1.8}, "shortest_distances_A": {"Al–Al": {"here": 2.65, "in_the_bulk": 2.7}, "Al–Cu": {"here": 2.39, "in_the_bulk": 2.56}, "Cu–Cu": {"here": 2.37, "in_the_bulk": 2.4}}, "roomiest_hole's_distance_to_its_atoms_A": {"here": 2.21, "in_the_bulk": 1.85}}, "clean": {"repeat's_area_A2": 110.3, "excess_volume_A3_per_A2": 0.05, "disturbed_atoms_per_nm2": 42.6, "thickness_of_their_layer_A": 7.5, "change_in_pairs_within_2.96_A_per_nm2": {"Al–Al": 19.9, "Al–Cu": -2.7, "Cu–Cu": -0.9}, "shortest_distances_A": {"Al–Al": {"here": 2.62, "in_the_bulk": 2.7}, "Al–Cu": {"here": 2.34, "in_the_bulk": 2.56}, "Cu–Cu": {"here": 2.35, "in_the_bulk": 2.4}}, "roomiest_hole's_distance_to_its_atoms_A": {"here": 2.13, "in_the_bulk": 1.85}}}, "structure": {"repeat_in_the_plane_A": [[9.7691, 0.0, 0.0], [3.799, 11.289, 0.0]], "lower_crystal": {"fills_the_heights_below_A": 0.0, "vectors_A": [[-9.7691, 0.0, 0.0], [-3.799, -11.289, 0.0], [3.1029, 3.6834, 0.7826]], "atoms_A": [["Cu", 4.945, 4.665, 0.39], ["Cu", 4.364, 6.385, 1.958], ["Al", 1.897, 4.62, -2.565], ["Al", 6.161, 6.907, 0.218], ["Al", 4.988, 5.257, -2.099], ["Al", 3.07, 6.271, -0.249]]}, "atoms_between_A": [["Al", 6.166, 6.909, 0.207], ["Al", 10.505, 5.021, 0.252], ["Cu", 4.945, 4.661, 0.387], ["Cu", 11.727, 10.319, 0.404], ["Al", 6.169, 9.947, 0.516], ["Al", 10.506, 8.074, 0.567], ["Al", 9.264, 10.598, 1.009], ["Al", 3.814, 8.702, 1.031], ["Cu", 1.259, 2.704, 1.152], ["Cu", 8.048, 8.365, 1.169], ["Al", 5.489, 2.334, 1.31], ["Al", 9.815, 0.47, 1.353], ["Al", 3.133, 1.084, 1.786], ["Al", 8.574, 2.968, 1.788], ["Cu", 4.357, 6.388, 1.94], ["Cu", 7.351, 0.733, 1.982], ["Al", 8.589, 6.046, 2.082], ["Al", 3.127, 4.152, 2.108], ["Al", 11.654, 6.669, 2.558], ["Al", 6.251, 4.769, 2.569], ["Cu", 7.462, 10.078, 2.742], ["Cu", 10.453, 4.423, 2.743], ["Al", 6.212, 7.877, 2.861], ["Al", 11.656, 9.729, 2.911], ["Al", 4.98, 10.36, 3.362], ["Al", 9.309, 8.469, 3.389], ["Cu", 3.748, 8.128, 3.504], ["Cu", 6.772, 2.449, 3.538], ["Al", 1.186, 2.106, 3.618], ["Al", 5.578, 0.185, 3.758], ["Al", 4.285, 2.692, 3.995], ["Al", 8.647, 0.863, 4.219], ["Cu", 9.844, 6.167, 4.271], ["Cu", 3.063, 0.5, 4.275], ["Al", 4.224, 5.758, 4.356], ["Al", 8.682, 3.827, 4.472], ["Al", 7.387, 6.434, 4.766], ["Cu", 6.218, 4.204, 5.056], ["Al", 1.798, 4.521, 5.105], ["Cu", 12.948, 9.913, 5.112], ["Al", 11.688, 7.698, 5.195], ["Al", 7.418, 9.483, 5.258], ["Al", 5.073, 8.268, 5.655], ["Cu", 2.376, 2.202, 5.824], ["Cu", 9.271, 7.888, 5.907], ["Al", 10.562, 10.174, 5.926], ["Al", 6.708, 1.891, 6.025], ["Al", 5.084, 11.239, 6.088], ["Al", 4.192, 3.793, 6.408], ["Al", 4.341, 0.596, 6.423], ["Cu", 5.563, 6.009, 6.448], ["Al", 9.369, 5.467, 6.624], ["Al", 9.809, 2.617, 6.74], ["Cu", 8.619, 0.423, 6.97], ["Al", 3.163, 6.251, 7.042], ["Al", 7.385, 7.484, 7.423], ["Al", 3.372, 9.372, 7.483], ["Cu", 8.679, 9.697, 7.528], ["Al", 10.785, 7.757, 7.874], ["Al", 6.442, 4.393, 8.035], ["Cu", 5.218, 2.2, 8.072], ["Cu", 5.024, 7.535, 8.244], ["Al", 2.654, 2.079, 8.269], ["Al", 11.219, 4.46, 8.277], ["Al", 6.203, 9.914, 8.328], ["Al", 7.712, 2.027, 8.676], ["Cu", 8.799, 4.271, 8.699], ["Al", 10.892, 10.439, 8.749], ["Cu", 3.881, 4.304, 8.777], ["Al", 0.313, 0.34, 9.241], ["C", 2.374, 0.408, 9.328], ["Al", 4.456, 0.192, 9.386], ["Cu", 2.595, 6.305, 9.528], ["Cu", 7.44, 6.2, 9.554], ["Al", 8.615, 8.474, 9.734], ["Al", 3.721, 8.501, 10.001], ["Al", 9.883, 5.962, 10.262], ["Cu", 11.056, 8.24, 10.319], ["Cu", 6.221, 8.18, 10.36], ["Al", 5.034, 5.914, 10.361], ["Al", 5.062, 2.877, 10.479], ["Al", 9.853, 2.936, 10.514], ["Al", 2.488, 4.178, 10.953], ["Al", 7.398, 4.137, 10.959], ["Cu", 9.886, 10.211, 11.06], ["Al", 7.312, 1.134, 11.182], ["Cu", 5.012, 10.133, 11.215], ["Al", 2.408, 1.079, 11.241], ["Cu", 9.741, 0.813, 11.848], ["Cu", 4.867, 0.782, 11.89], ["Al", 7.459, 9.8, 11.899], ["Al", 12.258, 9.945, 11.9], ["Al", 2.553, 6.798, 12.042], ["Al", 7.46, 6.767, 12.055], ["Al", 9.82, 8.071, 12.546], ["Al", 4.954, 8.007, 12.59], ["Cu", 3.676, 2.73, 12.637], ["Cu", 8.579, 2.745, 12.726], ["Al", 9.83, 4.961, 12.766], ["Al", 4.952, 4.929, 12.828], ["Al", 6.128, 2.431, 13.402], ["Al", 1.234, 2.446, 13.412], ["Cu", 2.501, 4.667, 13.468], ["Cu", 7.388, 4.671, 13.495], ["Al", 9.94, 10.687, 13.619], ["Al", 5.065, 10.716, 13.641], ["Al", 3.636, 0.622, 14.111], ["Al", 8.506, 0.636, 14.126], ["Cu", 11.085, 6.62, 14.237], ["Cu", 6.202, 6.603, 14.285], ["Al", 12.343, 8.846, 14.333], ["Al", 7.461, 8.817, 14.366], ["Al", 3.756, 6.333, 14.96], ["Al", 8.647, 6.34, 14.961], ["Cu", 5.01, 8.567, 15.037], ["Cu", 9.908, 8.56, 15.039], ["Al", 3.776, 3.261, 15.159], ["Al", 8.658, 3.27, 15.203]], "upper_crystal": {"fills_the_heights_above_A": 15.437, "vectors_A": [[-4.8846, 0.0, 0.0], [1.0856, -11.289, 0.0], [-2.3837, 3.8727, 1.57]], "atoms_A": [["Cu", 11.081, 6.622, 14.261], ["Cu", 9.892, 8.56, 15.044], ["Al", 8.659, 3.268, 15.188], ["Al", 9.813, 8.041, 12.547], ["Al", 9.832, 4.975, 12.762], ["Al", 8.64, 6.334, 14.972]]}}, "run_times": ["relaxations of the guest in the boundary's holes, on the learned potential PET-MAD (236 atoms): 800 s on 32 vCPUs (AMD EPYC).", "r²SCAN relaxation of the boundary with its guest, in our DFT code (236 atoms): 386 s on 16 vCPUs (AMD EPYC 9755).", "r²SCAN single points of the grains' perfect crystals, in our DFT code (6 atoms): 6 s on one H200.", "r²SCAN relaxation of the clean boundary, in our DFT code (234 atoms): 15 s on one H200.", "relaxations of the guest in the perfect crystal's holes, on the learned potential PET-MAD (145 atoms): 121 s on 32 vCPUs (AMD EPYC).", "r²SCAN relaxation of the guest in the perfect crystal, in our DFT code, 3 runs (145 atoms): 13 to 15 s each on one H200.", "r²SCAN single point of the perfect supercell, in our DFT code, 2 runs (144 atoms): 9 to 60 s each on one H200.", "r²SCAN single point of the guest in the perfect crystal, in our DFT code (145 atoms): 52 s on one H200.", "PBEsol relaxation of the bulk, in our DFT code (6 atoms): 36 s on 16 vCPUs (AMD EPYC).", "PBEsol single point of the guest in the perfect crystal, in our DFT code (145 atoms): 30 s on one H200.", "PBEsol single point of the perfect supercell, in our DFT code (144 atoms): 23 s on one H200.", "RPBE relaxation of the bulk, in our DFT code (6 atoms): 35 s on 16 vCPUs (AMD EPYC).", "RPBE single point of the guest in the perfect crystal, in our DFT code (145 atoms): 40 s on one H200.", "RPBE single point of the perfect supercell, in our DFT code (144 atoms): 26 s on one H200.", "r²SCAN single point of the bicrystal with its guests, in our DFT code (236 atoms): 2,000 s on 32 vCPUs (AMD EPYC 9755).", "r²SCAN single points of the grains' perfect crystals, in our DFT code (6 atoms): 16 s on one H100.", "PBEsol single point of the bicrystal with its guests, in our DFT code (236 atoms): 1,038 s on 32 vCPUs (Intel Xeon).", "PBEsol single points of the grains' perfect crystals, in our DFT code (6 atoms): 13 s on one H100.", "RPBE single point of the bicrystal with its guests, in our DFT code (236 atoms): 489 s on 32 vCPUs (AMD EPYC).", "RPBE single points of the grains' perfect crystals, in our DFT code (6 atoms): 15 s on one H100.", "r²SCAN single point of the bicrystal, in our DFT code (234 atoms): 45 s on one H100.", "PBEsol single point of the bicrystal, in our DFT code (234 atoms): 30 s on one H100.", "RPBE single point of the bicrystal, in our DFT code (234 atoms): 33 s on one H100.", "r²SCAN transmission in our DFT code, 2 runs (345 to 346 atoms): 146 to 157 s each on one H100.", "PBEsol transmission in our DFT code, 2 runs (345 to 346 atoms): 131 to 139 s each on one H100.", "LAK transmission in our DFT code, 2 runs (345 to 346 atoms): 161 to 165 s each on one H100.", "r²SCAN relaxation of the boundary with its guests taken out again, in our DFT code (234 atoms): 263 s on 16 vCPUs (Intel Xeon)."]}